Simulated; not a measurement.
{"formula": "Sr2TiO4", "space_group": "I4/mmm", "property": "each d shell's own U and V, and the gap and moments with them", "method": {"name": "linear response for U and V in r²SCAN, starting from the crystal as relaxed in r²SCAN", "program": "dft", "settings": {"element": "Ti"}, "run_in": "r²SCAN+U+V", "as_run": ["The DFT code calculated U and V by linear response in r²SCAN, without spin and with no atom moved, and repeated that until they were self-consistent."], "by_quantity": ["band gap: r²SCAN with its own U and V"], "in_general": "U, the repulsion within a d shell, and V, that with the ligands' p shells, come from their occupations' response to shifted levels, self-consistently in r²SCAN, on the ground state's structure and magnetic order. A U belongs to its functional and orbitals, here the 2+ ions'. Gaps missed measured ones by 0.4 eV on average in chlorides, bromides and chalcogenides, and 1 in oxides. MnF₂'s is over 3 eV too narrow. The DFT code calculates the states, their responses and each U and V. Our own scripts take means, gaps and orbitals' shares from its outputs, and the middle of any V that it gives only as a range.", "caveats": ["U and V are calculated, but the orbitals on which they act were chosen here partly for giving gaps nearer to some measured ones, perhaps including this crystal's."]}, "notes": ["The DFT code calculated U and V by linear response in r²SCAN, without spin and with no atom moved, and repeated that until they were self-consistent."], "structure": {"cell": {"a": 3.889, "c": 12.586}, "sites": [["Sr", "4e", 0, 0, 0.3547], ["Ti", "2a", 0, 0, 0], ["O", "4c", 0, 0.5, 0], ["O", "4e", 0, 0, 0.1578]], "relaxed_in": "r²SCAN", "starting_structure": "a measured one from the Crystallography Open Database"}, "values": {"mean_U_by_linear_response_in_r²SCAN_in_eV": 6.09, "mean_V_to_the_ligands_by_linear_response_in_r²SCAN_in_eV": 1.56, "band_gap_by_r²SCAN+U+V_in_eV": 3.94, "band_gap_by_r²SCAN+U_with_its_own_U_and_no_V_in_eV": 3.43, "largest_moment_of_an_atom_by_r²SCAN+U+V_in_μB": 0}, "notes_on_the_results": {"notes": ["U: Ti 6.09 eV. V: Ti–O 1.50 eV at 1.94 Å and 1.67 eV at 1.99 Å.", "Raising the d levels of one Ti atom drives electrons out of its shell at 0.300 per eV with the potential held, and at 0.119 once the other electrons have responded. U is roughly the difference of those two rates' reciprocals.", "Occupations of the natural d orbitals, out of 1: Ti, 1.95 electrons, 0.29, 0.27, 0.14 × 3 of each spin.", "Band gap: U and V give 3.94 eV, the same U alone gives 3.43 eV, and plain r²SCAN gives 2.42 eV.", "Within 0.3 eV of the k-mesh's band edges, the valence band is 96% O p, and the conduction band 96% Ti d. Here d is counted on the 2+ ions' orbitals."]}, "run_times": {"this_calculation": ["r²SCAN+U+V self-consistent Hubbard parameters by DFPT with ground states and bands (7 atoms, 25 k-points, 25-point q-mesh): 4.6 min on 4 vCPUs (Intel Xeon)."]}}